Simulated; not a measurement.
{"series": "Knocking H, kicked with any ligands of its own, off α-cristobalite SiO₂, along the normal", "what_changes": "the face and its ending, and with them the slab", "about": "These values are gathered from the members' own records, and the series may have further members that aren't given here. A pair of members is compared in the methods that have both. The methods disagree on it if two put it in opposite orders, each by more than any stated margin, and it's otherwise too close to tell if one is within that margin. Signs are counted likewise. A percentage is null where the mean size is within the margin. Agreement between methods doesn't show that they're right.", "quantities": [{"quantity": "the least kick that takes it off, in eV", "methods_and_checks": ["Molecular dynamics in r²SCAN in VASP, on few k-points, with each threshold found to within 3%. Where surfaces are compared, each has one site, chosen for its few bonds to the host, and beside a foreign atom if any is. It needn't be the easiest site. A group's atoms all get the same velocity, and the threshold for a recoil of just one of them could be quite different. A sample was searched again in other functionals. Three thresholds in r²SCAN were checked against electron-beam damage. A threshold's largest part is the energy to free an atom, which was checked by 24 elements' cohesive energies, without zero-point or spin–orbit terms. In r²SCAN those are a mean of 0.36 eV (6%) off, and the differences between elements 0.51 eV (25%), of which 94% have the right sign. The three thresholds meet the marks that were set beforehand, and those differences miss theirs, of 20%. Neither check has a surface of this sort, so it's unchecked."], "members": [{"member": "a rearranged form of α-cristobalite SiO₂(101) with NH₂: H from atom 53, with 1 bond to N", "r²SCAN": 5.33}, {"member": "α-cristobalite SiO₂(101) with 2.4 OSiMe₃ and 2.4 OH per nm²: H from atom 136, with 1 bond to C", "r²SCAN": 4.89}, {"member": "α-cristobalite SiO₂(101) with 4.9 OCH₃ per nm²: H from atom 132, with 1 bond to C", "r²SCAN": 4.83}, {"member": "α-cristobalite SiO₂(101) with 4.9 Si–CH₃ per nm²: H from atom 124, with 1 bond to C", "r²SCAN": 5.06}, {"member": "α-cristobalite SiO₂(101) with 4.9 Si–H per nm²: H from atom 100, with 1 bond to Si", "r²SCAN": 4.4}, {"member": "α-cristobalite SiO₂(101) with 4.9 single silanols per nm²: H from atom 111, with 1 bond to O", "note": "After a weaker kick it comes back while moving fast sideways, and might then bounce off.", "r²SCAN": 7.23}]}, {"quantity": "the frozen removal energy, in eV", "methods_and_checks": ["In VASP, on few k-points. The energy to take the kicked atoms far away with every atom frozen, theirs and the slab's, as single points on the r²SCAN structure. The slab and the free atoms are each neutral, and each the lowest that a few starting spins led to. The other methods start from r²SCAN's electronic states, and only rVV10 has long-range dispersion. Nothing relaxes, so it's more than a desorption energy. It can't be measured."], "members": [{"member": "a rearranged form of α-cristobalite SiO₂(101) with NH₂: H from atom 53, with 1 bond to N", "r²SCAN": 5.1, "r²SCAN+rVV10": 5.12, "PBEsol": 5.43, "RPBE": 5.01, "HSE06": 5.17}, {"member": "α-cristobalite SiO₂(101) with 2.4 OSiMe₃ and 2.4 OH per nm²: H from atom 136, with 1 bond to C", "r²SCAN": 4.79, "r²SCAN+rVV10": 4.81, "PBEsol": 5.06, "RPBE": 4.75, "HSE06": 4.87}, {"member": "α-cristobalite SiO₂(101) with 4.9 OCH₃ per nm²: H from atom 132, with 1 bond to C", "r²SCAN": 4.65, "r²SCAN+rVV10": 4.66, "PBEsol": 4.87, "RPBE": 4.59, "HSE06": 4.73}, {"member": "α-cristobalite SiO₂(101) with 4.9 Si–CH₃ per nm²: H from atom 124, with 1 bond to C", "r²SCAN": 4.83, "r²SCAN+rVV10": 4.85, "PBEsol": 5.1, "RPBE": 4.79, "HSE06": 4.91}, {"member": "α-cristobalite SiO₂(101) with 4.9 Si–H per nm²: H from atom 100, with 1 bond to Si", "r²SCAN": 4.29, "r²SCAN+rVV10": 4.3, "PBEsol": 4.29, "RPBE": 4.12, "HSE06": 4.26}, {"member": "α-cristobalite SiO₂(101) with 4.9 single silanols per nm²: H from atom 111, with 1 bond to O", "r²SCAN": 5.57, "r²SCAN+rVV10": 5.59, "PBEsol": 5.82, "RPBE": 5.35, "HSE06": 5.6}], "agreement": {"margin": 0.1, "all methods": {"on_each_member's_sign": {"agree": 6, "disagree": 0}, "on_each_pair's_order": {"agree": 14, "disagree": 0, "too_close_to_tell": 1}}, "r²SCAN+rVV10 against r²SCAN": {"on_each_member's_sign": {"agree": 6, "disagree": 0}, "on_each_pair's_order": {"agree": 14, "disagree": 0, "too_close_to_tell": 1}, "mean_difference": 0.0167, "mean_absolute_difference_as_percent_of_the_mean_size": 0.3, "mean_absolute_difference_in_changes_between_members_as_percent_of_their_mean_size": 1.0}, "PBEsol against r²SCAN": {"on_each_member's_sign": {"agree": 6, "disagree": 0}, "on_each_pair's_order": {"agree": 14, "disagree": 0, "too_close_to_tell": 1}, "mean_difference": 0.223, "mean_absolute_difference_as_percent_of_the_mean_size": 4.6, "mean_absolute_difference_in_changes_between_members_as_percent_of_their_mean_size": 23.4}, "RPBE against r²SCAN": {"on_each_member's_sign": {"agree": 6, "disagree": 0}, "on_each_pair's_order": {"agree": 14, "disagree": 0, "too_close_to_tell": 1}, "mean_difference": -0.103, "mean_absolute_difference_as_percent_of_the_mean_size": 2.1, "mean_absolute_difference_in_changes_between_members_as_percent_of_their_mean_size": 16.9}, "HSE06 against r²SCAN": {"on_each_member's_sign": {"agree": 6, "disagree": 0}, "on_each_pair's_order": {"agree": 14, "disagree": 0, "too_close_to_tell": 1}, "mean_difference": 0.0517, "mean_absolute_difference_as_percent_of_the_mean_size": 1.3, "mean_absolute_difference_in_changes_between_members_as_percent_of_their_mean_size": 9.1}}}]}